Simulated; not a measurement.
{"formula": "Yb4Mg3H14", "space_group": "P-62m", "property": "Seebeck coefficient against doping and temperature", "of": {"carriers": "holes"}, "method": {"name": "Boltzmann equation at a constant relaxation time, on r²SCAN's bands with spin–orbit coupling", "program": "The DFT code and BoltzTraP2 26.3.1", "known_error": "In our tests on 18 doped crystals with gaps under 1 eV in r²SCAN, it missed 76 measured coefficients by 24 μV/K in the median, and nine in ten by under 100."}, "notes": ["BoltzTraP2 interpolated the bands from 67 k-points that symmetry leaves distinct, and misses further points near the edges by about 1 meV.", "The undoped values hang on the gap, and the coefficient above all on the assumption that electrons and holes have the same relaxation time.", "Each mass is that of one parabolic band with as many holes and the same conductivity or Seebeck coefficient. Those are of the holes alone, and count the undoped crystal's own among them.", "The values without an axis are for grains of all orientations side by side.", "While one sign of carrier conducts, the coefficient depends on how the relaxation time changes with energy, and not on its length. The second set of values has scattering in proportion to the density of states, which in doped crystals missed measurements by more, nearly always falling short, and sometimes had the wrong sign.", "Doping only moves the Fermi level in the static crystal's bands, which is crude at 10²¹ per cm³. Phonon drag and polarons are left out, and whether the crystal can be so doped or so heated isn't calculated.", "The remaining notes are on the crystal's structure and ground state.", "r²SCAN binds trivalent Yb too weakly, by about 0.6 eV for each Yb atom beyond its usual error, and divalent YbCl₂ by 0.4, in our tests against measurement.", "r²SCAN puts ytterbium's filled 4f states too high, so the real gap may be much wider than r²SCAN's.", "With spin–orbit coupling a gap in r²SCAN is usually too narrow, so it needn't be nearer the real one than the gap without."], "caution": "Some of these results are doubtful; see the notes after them.", "structure": {"cell": {"a": 6.115, "c": 6.712}, "sites": [["Yb", "2c", "1/3", "2/3", 0], ["Yb", "2e", 0, 0, 0.2339], ["Mg", "3g", 0.4383, 0, 0.5], ["H", "2d", "1/3", "2/3", 0.5], ["H", "3f", 0.7367, 0, 0], ["H", "3g", 0.7739, 0, 0.5], ["H", "6i", 0.382, 0, 0.2163]], "relaxed_in": "r²SCAN", "starting_structure": "a calculated one from the Materials Project"}, "values": {"net_doping_per_cm3": [1e+18, 1e+19, 1e+20, 1e+21], "seebeck_coefficient_microvolt_per_K": {"300 K": [-688, 195, 503, 312], "600 K": [-338, -343, -384, -218], "900 K": [-238, -239, -246, -305]}, "seebeck_coefficient_with_scattering_by_density_of_states_microvolt_per_K": {"300 K": [-719, -833, 172, 280], "600 K": [-295, -300, -350, -508], "900 K": [-180, -181, -190, -259]}, "seebeck_coefficient_by_axis_microvolt_per_K": {"a": {"300 K": [-654, 356, 504, 310], "600 K": [-350, -354, -392, -134], "900 K": [-253, -254, -261, -317]}, "c": {"300 K": [-720, -204, 495, 319], "600 K": [-324, -330, -375, -353], "900 K": [-218, -219, -226, -290]}}, "conductivity_over_relaxation_time_1e18_per_ohm_m_s": {"300 K": [0.0077, 0.003, 0.02, 0.19], "600 K": [1.8, 1.7, 0.97, 0.21], "900 K": [8.4, 8.4, 7.6, 3.5]}, "conductivity_over_relaxation_time_by_axis_1e18_per_ohm_m_s": {"a": {"300 K": [0.0057, 0.0032, 0.025, 0.24], "600 K": [1.4, 1.3, 0.76, 0.2], "900 K": [7.2, 7.2, 6.5, 3.0]}, "c": {"300 K": [0.012, 0.0026, 0.011, 0.11], "600 K": [2.6, 2.4, 1.4, 0.24], "900 K": [11, 11, 9.8, 4.6]}}, "undoped_seebeck_coefficient_microvolt_per_K": {"300 K": -664, "600 K": -337, "900 K": -238}, "undoped_seebeck_coefficient_with_scattering_by_density_of_states_microvolt_per_K": {"300 K": -651, "600 K": -295, "900 K": -180}, "undoped_seebeck_coefficient_by_axis_microvolt_per_K": {"a": {"300 K": -660, "600 K": -349, "900 K": -253}, "c": {"300 K": -668, "600 K": -324, "900 K": -218}}, "undoped_conductivity_over_relaxation_time_1e18_per_ohm_m_s": {"300 K": 0.017, "600 K": 1.8, "900 K": 8.4}, "undoped_conductivity_over_relaxation_time_by_axis_1e18_per_ohm_m_s": {"a": {"300 K": 0.012, "600 K": 1.4, "900 K": 7.2}, "c": {"300 K": 0.025, "600 K": 2.6, "900 K": 11}}, "undoped_carriers_of_each_sign_per_cm3": {"300 K": 5.6e+17, "600 K": 7e+19, "900 K": 4.2e+20}, "fermi_level_below_the_valence_band_top_eV": {"300 K": [-0.24, -0.18, -0.12, -0.06], "600 K": [-0.31, -0.31, -0.28, -0.18], "900 K": [-0.37, -0.37, -0.36, -0.29]}, "conductivity_mass_in_electron_masses": {"300 K": [140, 140, 140, 140], "600 K": [360, 360, 360, 370], "900 K": [580, 580, 580, 590]}, "seebeck_mass_in_electron_masses": {"300 K": [25, 25, 25, 24], "600 K": [20, 20, 20, 20], "900 K": [17, 17, 17, 17]}, "highest_power_factor_over_relaxation_time_1e10_W_per_m_K2_s": {"300 K": 1.9}, "doping_at_that_power_factor_per_cm3": {"300 K": 1e+21}, "seebeck_coefficient_at_that_power_factor_microvolt_per_K": {"300 K": 312}, "gap_of_these_bands_eV": 0.4}, "ground_state": {"method": "r²SCAN", "program": "dft", "energy_above_hull_meV_per_atom": 14, "magnetic_order": "none"}, "notes_on_the_results": {"notes": ["The undoped crystal's own electrons and holes change the coefficient by 10 μV/K or more up to 10¹⁹ per cm³ at 300 K, up to 10²¹ at 600 K and up to 10²¹ at 900 K, and the second set's often at heavier doping and lower temperature too. Those values, of which some even have their sign reversed, hang on the gap, and on giving electrons and holes the same relaxation time. r²SCAN usually makes a gap too narrow. HSE06 gives these bands a gap of 1.83 eV.", "The holes are so heavy that they may hop rather than move in bands, which the calculation assumes.", "The bands have a gap of 0.40 eV, against a gap of 0.74 eV without spin–orbit coupling. r²SCAN puts empty f bands too low and filled ones too high, so these results would be unreliable if the narrow f bands of Yb lay near a band edge, which this calculation doesn't tell.", "Within 0.3 eV of their top, the valence bands have maxima at L (one valley), at H (one valley, 0.02 eV lower), at H (2 valleys, 0.02 eV lower), at L (one valley, 0.05 eV lower) and further off at other points. Valleys with a barrier of under 15 meV between them count as one.", "The holes are so heavy that their band is probably the f band of Yb, so these values are unreliable.", "The highest power factor is sought among the dopings of 10¹⁷ to 10²¹ per cm³ that give the coefficient the carriers' own sign, and leave the Fermi level within 0.5 eV of the gap. At 300 K it is still rising at one of those limits. At 600 and 900 K there is no such doping."]}, "run_times": {"this_property": ["r²SCAN+SOC single point with band energies, 3 runs (21 atoms, 5×5×5 k-mesh): from 12 s (bands at 3 k-points) to 32 s (bands at 64 k-points) on 16 vCPUs (AMD EPYC), summing to 63 s.", "BoltzTraP2, band interpolation and Boltzmann transport (21 atoms, 42 bands, 67 irreducible k-points): 13 s on 4 vCPUs (Intel Xeon).", "BoltzTraP2, band interpolation and search for valleys (21 atoms, 42 bands, 67 irreducible k-points): 5 s on 4 vCPUs (Intel Xeon).", "Together these used 18 vCPU-minutes."]}}